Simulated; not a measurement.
{"formula": "FeGe2", "space_group": "C2/m", "property": "magnetic ground state among collinear orders", "method": {"name": "r²SCAN", "program": "dft", "known_error": "On metals of V to Ni other than oxides and halides in our tests, it told rightly whether a magnet has a net moment or is an antiferromagnet in 82 of 96, made strong magnets' net moments 14% too large on average, and gave moments to 13 of 22 that have no magnetic order. Its competing phases and elements may have used one too. Put on one zero, their energies agreed within 0.13 meV per atom in nine of ten, but about one magnetic run in fifty ended in another state."}, "notes": ["The moments are spins alone, and a site's is that within a sphere whose radius is about 0.4 of its atom's shortest bond.", "A label such as Ge2 counts that element's sites, in the structure's order.", "r²SCAN puts the magnetic metals Cr, Fe and Co too low in energy beside many of their compounds, so one that has been made can seem unstable, most of all where that element is among its competing phases.", "r²SCAN can give a metal moments that are too large, or that the real one lacks, and can choose the wrong order."], "caution": "Some of these results are doubtful; see the notes after them.", "values": {"magnetic_order": "antiferromagnetic", "kind_of_order_is_decided_in_this_method": true, "net_moment_μB_per_formula_unit": 0.0, "site_moments_μB": {"Fe": [1.69, -1.69], "Ge2": [0.04, -0.04]}, "list_of_orders": [{"order": "spins opposed in none of the Fe–Fe pairs at 2.62 Å, none at 4.18 Å, none at 4.20 Å and all at 4.26 Å", "energy_meV_per_magnetic_atom": -30}, {"order": "the ground state's order (spins opposed in none of the Fe–Fe pairs at 2.62 Å, none at 4.18 Å, all at 4.20 Å and all at 4.26 Å)", "energy_meV_per_magnetic_atom": -30}, {"order": "spins opposed in none of the Fe–Fe pairs at 2.62 Å, none at 4.18 Å, all at 4.20 Å and none at 4.26 Å", "energy_meV_per_magnetic_atom": -24}, {"order": "parallel spins", "energy_meV_per_magnetic_atom": 0}, {"order": "spins opposed in all of the Fe–Fe pairs at 2.62 Å, all at 4.18 Å, all at 4.20 Å and all at 4.26 Å", "energy_meV_per_magnetic_atom": 46}]}, "structure": {"cell": {"a": 8.659, "b": 3.275, "c": 7.21, "beta": 120.39}, "sites": [["Fe", "4i", 0.1509, 0, 0.1883], ["Ge", "4i", 0.1581, 0, 0.5495], ["Ge", "4i", 0.4034, 0, 0.1071]], "relaxed_in": "r²SCAN", "starting_structure": "a calculated one from the Alexandria database"}, "ground_state": {"method": "r²SCAN", "program": "dft", "energy_above_hull_meV_per_atom": 166}, "notes_on_the_results": {"notes": ["By their coarse meshes of k-points, the list's energies can be several meV off.", "Another structure of this formula, one from the Materials Project in space group I4/mcm, lies 37 meV per atom below the crystal.", "Spins are parallel out to 3.27 Å, and opposed in half of the Fe–Fe pairs at 4.21 Å and in all at 4.25 Å. The spins form alternating (1 0 −1) layers, 3.4 Å apart.", "This is the lowest state found from 18 collinear starts. The list's distances and energies, per Fe, are from rougher runs with fewer k-points, on the structure relaxed from parallel spins. With the two compared states relaxed and with the full k-points, this state lies 34 meV per Fe below parallel spins. The order that is lowest in the list has no final run to set against this one, so the pattern of the opposed spins is in doubt. The list leaves out further states, from +51 up."]}}